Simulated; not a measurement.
{"formula": "ZrAl3", "space_group": "I4/mmm", "property": "Seebeck coefficient against doping and temperature", "of": {"carriers": "electrons"}, "method": {"name": "Boltzmann equation at a constant relaxation time, on HSE06's bands with spin–orbit coupling, as our own script fitted them to its levels and r²SCAN's", "program": "The DFT code and BoltzTraP2 26.3.1", "known_error": "In our tests on five undoped semimetals at 300 K, it had the wrong sign in two, and missed the measured coefficients by 8 to 79 μV/K, while it gave another, Fe₂VAl, a false gap of about 1 eV. In later tests with the DFT code on ScAs and WSi₂, whose bands overlap by over 1 eV, it had the right signs, and missed their small coefficients by up to 7 μV/K. Our only test on a doped crystal whose bands overlap by over 0.1 eV in r²SCAN was Cu₃SbSe₄, which is really a semiconductor, and there it missed measured coefficients by up to 370 μV/K."}, "notes": ["Each mass is that of one parabolic band with as many electrons and the same conductivity or Seebeck coefficient. Those are of the electrons alone, and count the undoped crystal's own among them.", "The values without an axis are for grains of all orientations side by side.", "While one sign of carrier conducts, the coefficient depends on how the relaxation time changes with energy, and not on its length. The second set of values has scattering in proportion to the density of states, which in doped crystals missed measurements by more, nearly always falling short, and sometimes had the wrong sign. Among undoped semimetals it had the measured sign in CoSi, NbP, NbAs, TaAs and ScAs, but on r²SCAN's bands not in Fe₂VAl.", "Doping only moves the Fermi level in the static crystal's bands, which is crude at 10²¹ per cm³. Phonon drag and polarons are left out, and whether the crystal can be so doped or so heated isn't calculated."], "caution": "Some of these results are doubtful; see the notes after them.", "values": {"seebeck_coefficient_microvolt_per_K": null}, "structure": {"cell": {"a": 4.001, "c": 17.23}, "sites": [["Zr", "4e", 0, 0, 0.1189], ["Al", "4c", 0, 0.5, 0], ["Al", "4d", 0, 0.5, 0.25], ["Al", "4e", 0, 0, 0.3746]], "relaxed_in": "r²SCAN", "starting_structure": "a measured one from the Crystallography Open Database"}, "ground_state": {"method": "r²SCAN", "program": "dft", "energy_above_hull_meV_per_atom": 0, "magnetic_order": "none"}, "notes_on_the_results": {"notes": ["The interpolation puts a band edge 81 meV beyond every calculated level, which is more than our check allows. So the figures are only a guide, and aren't counted as this crystal's values.", "The bands are r²SCAN's, corrected by a fit to HSE06's own levels at 74 k-points. Near the edges the fit misses a point that is left out of it by about 8 meV, on average.", "The bands have an overlap of 2.27 eV, against an overlap of 1.94 eV in r²SCAN with spin–orbit coupling. A narrow gap or an overlap can change much with the method, and these results with it.", "Within 0.3 eV of their bottom, the conduction bands have minima at the zone-boundary point k = (0.5, 0.5, 0.5) (2 valleys) and at a point near k = (0.32, 0.32, 0) (4 valleys, 0.11 eV higher). Here k is in the reciprocal axes of the conventional cell. Valleys with a barrier of under 15 meV between them count as one.", "BoltzTraP2 interpolated the bands from 704 k-points that symmetry leaves distinct, and misses further points in and around the overlap by about 11 meV.", "If the real crystal has a gap, even HSE06 may leave it too narrow or closed, since the structure was relaxed without one, which can move the bonds that set it.", "The undoped crystal's own electrons and holes change the coefficient by 10 μV/K or more up to 10²¹ per cm³ at 300 K, up to 10²¹ at 600 K and up to 10²¹ at 900 K, and the second set's often at heavier doping and lower temperature too. Those values, of which some even have their sign reversed, hang on the overlap, and on giving electrons and holes the same relaxation time.", "The undoped values hang on the overlap, and the coefficient above all on the assumption that electrons and holes have the same relaxation time.", "No doping that was calculated gives the coefficient the carriers' own sign, so they have no power factor.", "The remaining notes are on the crystal's structure and ground state.", "Only estimates put some other structures of this formula higher, so one may still be lower. They rest on stored DFT results in the DFT code's r²SCAN."]}, "run_times": {"this_property": ["r²SCAN+SOC single point with band energies, 9 runs (8 atoms, 400 k-points): from 10 s (bands at 12 k-points) to 20 s (bands at 130 k-points) on 16 vCPUs (AMD EPYC), summing to 2.3 min.", "Gaussian-process model of a hybrid's correction to the bands, 4 runs: 2 s each on 4 vCPUs (AMD EPYC), summing to 8 s.", "HSE06+SOC single point with band energies, 3 runs (8 atoms, 75 k-points, light settings): from 6.1 min (bands at 19 k-points) to 7.4 min (bands at 24 k-points) on 16 vCPUs (AMD EPYC), summing to 20 min.", "BoltzTraP2, band interpolation and Boltzmann transport (8 atoms, 15 bands, 704 irreducible k-points): 22 s on 4 vCPUs (AMD EPYC).", "BoltzTraP2, band interpolation and search for valleys (8 atoms, 15 bands, 704 irreducible k-points): 18 s on 4 vCPUs (AMD EPYC).", "Together these used 6.0 vCPU-hours."]}}